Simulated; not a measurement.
{"formula": "Tl3YPu2S6", "space_group": "C2/m", "property": "altermagnetism and spin splitting", "method": {"name": "r²SCAN+rVV10", "program": "dft", "known_error": "Its classing of a given order agreed with a second analysis for all 137 antiferromagnets in our tests, so it is as sure as the calculated order and structure."}, "notes": ["The values leave out spin–orbit coupling.", "The remaining notes are on the crystal's structure and ground state.", "A partly filled 5f shell has several states in r²SCAN, and a calculation can end in one that is up to 0.1 eV per atom above the lowest, with another gap and another ranking of the magnetic orders.", "The moments on plutonium are the spins alone, without the orbital moment, which opposes the spin and is usually as large or larger. The real moments on plutonium, and their order, may be quite different, or they may vanish. With five 5f electrons plutonium's real moment is about 1 μB at most, and with six it is zero, so a larger spin here doesn't mean a larger real moment.", "r²SCAN puts the filled 5f levels of plutonium too high and the empty ones too low, so the real gap may be much wider than r²SCAN's.", "With spin–orbit coupling a gap in r²SCAN+rVV10 is usually too narrow, so it needn't be nearer the real one than the gap without.", "r²SCAN+rVV10 can choose the wrong magnetic order, or give one to a crystal that really has none."], "caution": "The crystal's structure or ground state is in some doubt; see the notes after the results.", "structure": {"cell": {"a": 7.055, "b": 12.207, "c": 7.758, "beta": 107.59}, "sites": [["Tl", "2a", 0, 0, 0], ["Tl", "4g", 0, 0.3325, 0], ["Y", "2d", 0, 0.5, 0.5], ["Pu", "4h", 0, 0.1666, 0.5], ["S", "4i", 0.239, 0, 0.702], ["S", "8j", 0.2313, 0.3358, 0.7009]], "relaxed_in": "r²SCAN+rVV10", "starting_structure": "a calculated one from the Alexandria database"}, "values": {"is_altermagnet": false, "largest_spin_moment_within_a_sphere_μB": 4.72}, "ground_state": {"method": "r²SCAN+rVV10", "program": "dft", "energy_above_hull_meV_per_atom": 0, "magnetic_order": "antiferromagnetic"}, "notes_on_the_results": {"notes": ["In the calculated order, spins are opposed in 1/3 of the Pu–Pu pairs at 4.07 Å. The real crystal's pattern can be another.", "It isn't an altermagnet, since a translation takes one spin's atoms to the other's, which makes the two spins' bands the same at every k-point. None of the orders that were searched is one.", "The remaining notes are on the crystal's structure and ground state.", "In its magnetic order, a distortion shifts atoms by up to 0.02 Å, which is averaged out in the structure that is given.", "The ground state's band edges weren't searched for again with spin–orbit coupling, so its gap with that may be too wide."]}}